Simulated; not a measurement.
{"title": "In dissolved in PtAl₂", "series": ["Guests in PtAl₂, on the Al site", "Guests in PtAl₂, on the Pt site", "In in intermetallic compounds, on a host atom's site"], "method": "Plane-wave PAW DFT in our DFT code, in a neutral periodic cell of the ideal crystal, of fixed size, at 0 K, with no zero-point energy or spin–orbit coupling. The learned potential PET-OMat-S 1.0 proposed starting structures, and gives none of the values. r²SCAN relaxed them with quicker settings: a 2×2×2 k-mesh, a smearing of 0.2 eV, coarser grids, larger cores for a host's late metals, and plane waves that fade out around 390 eV. r²SCAN's energies are single points at those structures, on a 6×6×6 mesh (interpolated from a coarser one) with that cutoff at 570 eV and a search for lower electronic and magnetic states, and are extrapolated from a smearing of 0.1 eV to none. PBEsol, RPBE and optB86b-vdW gave single points on the coarse mesh, with spin only where r²SCAN has moments and with those structures stretched to each one's own lattice, and take r²SCAN's correction for the mesh.", "definitions": "A solution energy is that of putting one guest atom in the crystal, and is positive where that costs energy. The guest comes from body-centred tetragonal In. A removed host atom goes to a reservoir at either of two limits. Each is where the host meets that pure element (face-centred cubic Pt; face-centred cubic Al) or, if that comes first, where the other element's vacancies cost nothing. Each method has its own limits, which are named as in r²SCAN. These are outer bounds, which ignore antisites, the host's other compounds and any that the guest would form. A relaxation volume is by how much the defect would swell a free crystal, from the cell's pressure. The strain energy is roughly what that swelling would take off the solution energy, and hasn't been taken off. A route's highest saddle includes the making of any vacancy, and so is its activation energy in equilibrium, along its easiest direction. Routes and sites that aren't listed aren't compared, and may be lower.", "known_errors": "These solution energies haven't been checked against measurements. In compounds, activation energies were on average 51% off the measured ones, and 9 of 10 were too high. That misses our mark for the values. In tests, a final mesh 1.6 times as dense moved 9 solution energies by 0.03 eV on average (0.9% of their size, and 0.06 eV at most). Cells of twice the size moved 15 solution energies by 0.05 eV on average (1.4% of their size, and 0.19 eV at most). VASP in our DFT code's place moved 9 solution energies by 0.01 eV on average (0.3% of their size, and 0.03 eV at most).", "host": {"name": "PtAl₂", "structure": "fluorite", "space_group": "Fm-3m (225)", "r²SCAN lattice constants, Å": [5.906, 5.906, 5.906], "r²SCAN bulk modulus, GPa": 141, "supercell": "96 sites, at least 11.81 Å from their images", "formation energy, eV per atom": {"r²SCAN": -0.97, "PBEsol": -0.87, "RPBE": -0.88, "optB86b-vdW": -0.88}, "r²SCAN mean Bader charges, e": {"Pt": -4.03, "Al": 2.02}, "r²SCAN chemical potentials, in eV from the pure elements'": {"Pt-rich": {"Pt": 0.0, "Al": -1.45}, "Al-rich": {"Pt": -2.9, "Al": 0.0}}}, "sites": {"on the Pt site": {"solution energy, eV": {"against pure Pt": {"r²SCAN": 3.23, "PBEsol": 3.04, "RPBE": 3.2, "optB86b-vdW": 3.13}, "Pt-rich": {"r²SCAN": 3.23, "PBEsol": 3.04, "RPBE": 3.2, "optB86b-vdW": 3.13}, "Al-rich": {"r²SCAN": 0.33, "PBEsol": 0.44, "RPBE": 0.56, "optB86b-vdW": 0.48}}, "agreement": "r²SCAN, PBEsol, RPBE and optB86b-vdW put its value against pure Pt from 3.04 to 3.23 eV, a spread of 6% of r²SCAN's value.", "in r²SCAN": {"guest's nearest atoms' distances, Å": {"Al": [2.74, 2.74, 2.74, 2.74, 2.74, 2.74, 2.74, 2.74]}, "guest's Bader charge, e": -2.14, "guest's Bader volume, Å³": 34.3, "guest's moment, μB": 0.0, "relaxation volume, Å³": 11.7, "those distances in the perfect crystal, Å": {"Al": [2.56, 2.56, 2.56, 2.56, 2.56, 2.56, 2.56, 2.56]}, "guest's distance from the site, Å": 0.0, "largest move of a host atom, Å": 0.18, "strain energy of the fixed cell, eV": 0.04, "atoms around the guest (x y z from it, Å)": "Al 1.58 -1.58 -1.58; Al -1.58 -1.58 -1.58; Al -1.58 1.58 1.58; Al 1.58 1.58 -1.58; Al -1.58 -1.58 1.58; Al -1.58 1.58 -1.58; Al 1.58 -1.58 1.58; Al 1.58 1.58 1.58"}}, "on the Al site": {"solution energy, eV": {"against pure Al": {"r²SCAN": 0.9, "PBEsol": 0.89, "RPBE": 0.99, "optB86b-vdW": 0.99}, "Pt-rich": {"r²SCAN": -0.55, "PBEsol": -0.41, "RPBE": -0.32, "optB86b-vdW": -0.34}, "Al-rich": {"r²SCAN": 0.9, "PBEsol": 0.89, "RPBE": 0.99, "optB86b-vdW": 0.99}}, "agreement": "r²SCAN, PBEsol, RPBE and optB86b-vdW put its value against pure Al from 0.89 to 0.99 eV, a spread of 11% of r²SCAN's value.", "in r²SCAN": {"guest's nearest atoms' distances, Å": {"Pt": [2.67, 2.67, 2.67, 2.67], "Al": [2.98, 2.98, 2.99, 2.99, 2.99, 2.99]}, "guest's Bader charge, e": 0.57, "guest's Bader volume, Å³": 18.3, "guest's moment, μB": 0.0, "relaxation volume, Å³": 7.3, "those distances in the perfect crystal, Å": {"Pt": [2.56, 2.56, 2.56, 2.56], "Al": [2.95, 2.95, 2.95, 2.95, 2.95, 2.95]}, "guest's distance from the site, Å": 0.0, "largest move of a host atom, Å": 0.12, "strain energy of the fixed cell, eV": 0.01, "atoms around the guest (x y z from it, Å)": "Pt 1.54 -1.54 -1.54; Pt -1.54 -1.54 1.54; Pt -1.54 1.55 -1.54; Pt 1.54 1.54 1.54; Al 0.00 0.00 -2.98; Al -2.98 0.00 0.00; Al 0.00 -2.99 0.00; Al 0.00 0.00 2.99; Al 0.00 2.99 0.00; Al 2.99 0.00 0.00"}}}, "compared": {"Pt-rich": {"lowest of these sites": {"r²SCAN": "Al site", "PBEsol": "Al site", "RPBE": "Al site", "optB86b-vdW": "Al site"}, "each route's highest saddle over the guest on its lowest site, eV": {"by Al vacancies": {"r²SCAN": 1.84, "PBEsol": 1.96, "RPBE": 1.49, "optB86b-vdW": 1.73}}}, "Al-rich": {"lowest of these sites": {"r²SCAN": "Pt site", "PBEsol": "Pt site", "RPBE": "Pt site", "optB86b-vdW": "Pt site"}, "each route's highest saddle over the guest on its lowest site, eV": {"by Al vacancies": {"r²SCAN": 3.85, "PBEsol": 3.7, "RPBE": 3.24, "optB86b-vdW": 3.57}}}}, "run_times": ["r²SCAN relaxation of the perfect supercell, in our DFT code (96 atoms): 54 s on 16 vCPUs (Intel Xeon).", "r²SCAN single points at the full cutoff, on the fine mesh with a search for lower electronic states, and on the coarse mesh, in our DFT code, 3 runs (96 atoms): 27 to 28 s each on one H100.", "single points in PBEsol, RPBE, optB86b-vdW, in our DFT code, 3 runs (96 atoms): 10 to 19 s each on one H100.", "relaxations of a reference crystal or molecule in each functional, in our DFT code, 8 runs (1 to 3 atoms): 6 to 25 s each on 8 vCPUs (AMD EPYC, AMD EPYC 9755, Intel Xeon 6975P-C).", "a search for single sites' forms with the learned potential PET-OMat-S 1.0, which only proposes structures, 2 runs (96 atoms): 61 to 70 s each on 4 vCPUs (AMD EPYC).", "r²SCAN relaxations of one site, in our DFT code, 2 runs (96 atoms): 31 to 38 s each on 8 vCPUs (AMD EPYC 9755, Intel Xeon 6975P-C)."]}